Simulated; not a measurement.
{"formula": "Tl2VI2Br4", "space_group": "Immm", "property": "band gap", "method": {"name": "HSE06, without phonons or spin–orbit coupling, but for the values that name the coupling", "program": "dft", "known_error": "In our tests on 44 magnetic insulators of 3d metals, HSE06 missed the measured gap, mostly an edge of absorption, by 0.7 eV on average, and was usually too wide."}, "notes": ["Whether the gap is direct is judged in the zone of the magnetic cell, which is twice as large as the crystal's primitive cell and folds its bands.", "HSE06 can hold up moments and open a false gap in a compound that is really a metal, as many with one d electron or a mixed valence are.", "That is with the moments along c, and is only an estimate, since a magnet's band edges may be other states in the two methods.", "The remaining notes are on the crystal's structure and ground state.", "r²SCAN+U+rVV10 can choose the wrong magnetic order, or give one to a crystal that really has none.", "A U can give moments to a compound with one d electron that really has none, as it does the metal SrVO₃, and VO₂, whose ions really pair.", "With a U, an order of the d orbitals can distort a crystal far more than it really does."], "structure": {"cell": {"a": 7.181, "b": 7.183, "c": 11.197}, "sites": [["Tl", "4i", 0, 0, 0.2192], ["V", "2b", 0, 0.5, 0.5], ["I", "4j", 0.5, 0, 0.246], ["Br", "8n", 0.2572, 0.2407, 0]], "relaxed_in": "r²SCAN+U+rVV10 (U = 1 eV on V)", "starting_structure": "a calculated one from the Alexandria database"}, "values": {"band_gap_eV": 1.16, "gap_type": "indirect, but nearly direct", "least_direct_gap_eV": 1.17, "band_gap_with_spin_orbit_eV": 1.13, "sizes_of_the_largest_moments_within_atomic_spheres_μB": {"V": 1.06}}, "ground_state": {"method": "r²SCAN+U+rVV10", "program": "dft", "energy_above_hull_meV_per_atom": 79, "band_gap_eV": 0.47, "band_gap_with_spin_orbit_eV": 0.44, "magnetic_order": "antiferromagnetic"}, "notes_on_the_results": {"notes": ["The gap with spin–orbit coupling is HSE06's, less the 0.03 eV that the coupling takes from the gap in r²SCAN+U+rVV10 on this structure.", "The coupling changes the ground state's gap by at most a third, and on average narrows its direct gaps by under a third of the least one, so the bands are taken not to be inverted by it.", "The remaining notes are on the crystal's structure and ground state.", "The crystal's relaxation began in space group I4/mmm with 9 atoms in the primitive cell, and didn't keep that symmetry.", "The spins lie 7.2 Å or more apart and hardly couple, so they would be paramagnetic at all but the lowest temperatures."]}, "run_times": {"this_property": ["HSE06 single point with band energies (18 atoms, 16 k-points, bands at 3 k-points, spin-polarised): 2.1 min on 16 vCPUs (Intel Xeon)."]}}